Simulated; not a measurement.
{"formula": "NaHgPO4", "space_group": "Cmcm", "property": "surface energy and band edges", "of": {"face": "(0 1 0)", "termination": "half a plane of O, with Hg at 0.49 Å beneath it as cut"}, "method": {"name": "r²SCAN on a slab, with HSE06 for the band edges that are marked so", "program": "dft", "known_error": "In our tests on ten faces, ionisation energies were on average 0.4 eV off in HSE06 and 0.8 in r²SCAN, and up to 1.1 and 1.7 too low (MgO), and seven faces' affinities 0.3 and 0.4 eV off on average, and up to 0.9 and 1.2; the surface energy is untested."}, "notes": ["The cut leaves half of one plane on each side, and a face that ends in a whole plane can have very different values.", "The cut breaks 10.6 Na–O (2.42 Å) bonds per nm², for the two new faces together.", "The slab is bare and stoichiometric. A learned potential (PET-OMat) chose its cut and starting positions, from which r²SCAN relaxed it, with its middle held. A reconstruction may have been missed.", "The values leave out spin–orbit coupling.", "The remaining notes are on the crystal's structure and ground state.", "The gap in r²SCAN is typically 20 to 30% too narrow, by our tests."], "structure": {"cell": {"a": 5.858, "b": 9.394, "c": 6.464}, "sites": [["Na", "4a", 0, 0, 0], ["Hg", "4c", 0, 0.3059, 0.25], ["P", "4c", 0, 0.6391, 0.25], ["O", "8f", 0, 0.254, 0.5645], ["O", "8g", 0.2151, 0.5468, 0.25]], "relaxed_in": "r²SCAN", "starting_structure": "a calculated one from the Materials Project", "slab": {"atoms": 70, "thickness_A": 23.5, "surface_cell": {"a": 5.86, "b": 6.46, "gamma": 90.0}}}, "values": {"surface_energy_J_per_m2": 0.35, "ionisation_energy_eV": 7.05, "electron_affinity_eV": 4.85, "ionisation_energy_hse06_eV": 7.76, "electron_affinity_hse06_eV": 4.45, "gap_at_face_eV": 2.2, "tensile_surface_stress_averaged_over_directions_N_per_m": 1.2, "outer_atoms_move_out_from_slab_middle_A": {"O": -0.03}}, "ground_state": {"method": "r²SCAN", "program": "dft", "energy_above_hull_meV_per_atom": 0, "magnetic_order": "none"}, "run_times": {"this_property": ["The learned potential PET-OMat, first guess at the structure, which DFT may not use (14 atoms): 10 s on 4 vCPUs (AMD EPYC).", "The learned potential PET-OMat, screening and relaxations of candidate slabs, 3 runs (at most 128 atoms): from 1.9 min (1 face) to 7.8 min (13 faces) on 16 vCPUs, summing to 14 min.", "r²SCAN relaxation in a fixed cell, 4 runs (cell with vacuum): from 16 s (70 atoms, 9 k-points, 6 steps) to 93 s (84 atoms, 6 k-points, 10 steps) on 16 vCPUs, summing to 2.8 min.", "r²SCAN relaxation in a fixed cell (56 atoms, 6 k-points, cell with vacuum, 6 steps): 66 s on 4 vCPUs (Intel Xeon 6975P-C).", "r²SCAN single point, 4 runs (cell with vacuum): from 24 s (42 atoms, 16 k-points) to 77 s (70 atoms, 16 k-points) on 16 vCPUs (Intel Xeon), summing to 3.2 min.", "r²SCAN single point, 6 runs: from 10 s (14 atoms, 96 k-points) to 46 s (42 atoms, 6 k-points, cell with vacuum) on 4 vCPUs, summing to 2.5 min.", "r²SCAN single point with band energies, 2 runs (cell with vacuum): 37 s (84 atoms, 12 k-points, bands at 14 k-points) and 41 s (70 atoms, 16 k-points, bands at 22 k-points) on 16 vCPUs (AMD EPYC).", "r²SCAN single point with band energies (14 atoms, 48 k-points, bands at 1 k-point): 12 s on 4 vCPUs (Intel Xeon).", "HSE06 single point with band energies (14 atoms, 48 k-points, bands at 2 k-points): 16 s on 16 vCPUs (AMD EPYC).", "HSE06 single point, 2 runs (cell with vacuum): 41 s (56 atoms, 4 k-points) and 59 s (42 atoms, 6 k-points) on 16 vCPUs.", "Together these used 6.4 vCPU-hours.", "These runs were for 3 cuts of its faces together."]}}